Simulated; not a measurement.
{"formula": "TaIrSi", "space_group": "F-43m", "property": "spin–orbit splittings at the band edges", "method": {"name": "r²SCAN with spin–orbit coupling", "program": "dft", "known_error": "In our tests on 11 semiconductors with no atom heavier than tellurium, r²SCAN's split-off energies were typically 5% under the measured ones (in Carrier and Wei, arXiv:cond-mat/0403409), while its gaps are usually too narrow, and its spin splittings have had only one test against measurement (Sakano et al., arXiv:1205.3005)."}, "notes": ["The bands, and so the gap, were made self-consistent with spin–orbit coupling, with no atom moved.", "Coordinates of k are in the reciprocal axes of the conventional cell.", "The remaining notes are on the crystal's structure and ground state.", "In an intermetallic compound, boride, carbide or silicide of a transition metal, the gap in r²SCAN can be too wide as well as too narrow."], "values": {"r²SCAN_gap_without_the_coupling_eV": 1.0, "r²SCAN_gap_with_the_coupling_eV": 0.95, "valence_top_at": "near k = (0.47, 0.47, 0.47)", "conduction_bottom_at": "X", "valence_spin_splitting_meV": 39, "valence_spin_splitting_coefficient_α_eV_Å": 0.39, "conduction_spin_splitting_meV": 0, "conduction_spin_splitting_coefficient_α_eV_Å": "under 0.05"}, "structure": {"cell": {"a": 5.917}, "sites": [["Ta", "4a", 0, 0, 0], ["Ir", "4c", 0.25, 0.25, 0.25], ["Si", "4b", 0.5, 0.5, 0.5]], "relaxed_in": "r²SCAN", "starting_structure": "a calculated one from the Alexandria database"}, "ground_state": {"method": "r²SCAN", "program": "dft", "energy_above_hull_meV_per_atom": 45, "magnetic_order": "none"}, "notes_on_the_results": {"notes": ["Without the coupling, neither edge is a threefold level that lies clear of the other bands, so no split-off energy is given.", "Spins at the valence edge: the band's two branches lie 39 meV apart. The edge lies 0.051 Å⁻¹ from L, where time reversal makes them meet, and 11 meV higher than the band there. Near L they part by 2αk, with a linear coefficient α of 0.39 eV Å along [1 1 1] and next to nothing across it. The two branches carry next to no spin.", "Spins at the conduction edge: the band's two branches lie within 1 meV of each other. Near X they have no splitting that is linear in k, or one with a coefficient under 0.05 eV Å. The fit gives about 0.028, which is too small to be resolved here.", "The remaining notes are on the crystal's structure and ground state.", "The crystal lies 45 meV per atom above another structure of this formula, a measured one (COD 7222613) in space group Pnma."]}, "run_times": {"this_property": ["r²SCAN+SOC single point with band energies (3 atoms, 6×6×6 k-mesh, with a search for the band edges over many further k-points): 13 s on 4 vCPUs (Intel Xeon)."]}}